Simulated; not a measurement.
{"formula": "MgZrHg2", "space_group": "P4/mmm", "property": "Bader charges", "method": {"name": "r²SCAN, with Bader's analysis of the density", "program": "our DFT code", "known_error": "In our tests on over 100 crystals, our DFT code's and VASP's mean charges of an element differed by 0.01 e in the median, and by about 0.3 e at most, in perchlorates, where our DFT code's match a calculation with all the electrons."}, "notes": ["A Bader charge is not an oxidation state: in a salt it's usually smaller, and in an alloy it also counts how the atoms share the space.", "Our own script averages the atoms' charges, and gives any maximum of the density on a bond between two like atoms of a non-metal or metalloid to those atoms.", "Electrons between the atoms, as in an electride, count as an atom's unless the density has a maximum there.", "The values leave out spin–orbit coupling."], "structure": {"cell": {"a": 3.278, "c": 7.68}, "sites": [["Mg", "1a", 0, 0, 0], ["Zr", "1b", 0, 0, 0.5], ["Hg", "2h", 0.5, 0.5, 0.2401]], "relaxed_in": "r²SCAN", "starting_structure": "a calculated one from the Alexandria database"}, "values": {"mean_charges_e": {"Mg": 1.56, "Zr": 1.22, "Hg": -1.39}, "mean_basin_volumes_Å3": {"Mg": 6.5, "Zr": 16.9, "Hg": 29.6}}, "ground_state": {"method": "r²SCAN", "program": "our DFT code", "energy_above_hull_meV_per_atom": 0, "magnetic_order": "none"}, "run_times": {"this_property": ["Our DFT code, r²SCAN single point with Bader charges (4 atoms, 2,352 k-points): 8 s on 4 vCPUs (AMD EPYC)."]}}